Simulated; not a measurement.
{"title": "Later ligand exchange, on AlN(10-10), with one NH₂ on each top Al and one H on each top N: first AlCl₃ monomer binds at N–H and loses Cl as HCl; and in this step the grafted group loses Cl as HCl to another N–H", "sort": "later ligand exchange", "process": "Steps of this sort occur in a precursor's half-cycle of atomic layer deposition. These molecules and this surface are one of many combinations that were calculated for comparison, and need not be a working process.", "equation": "N–H* + N–AlCl₂* → (N)₂AlCl* + HCl", "notation": "A star marks what is bound to the surface. The atoms before a grafted atom count the surface's hydrogens that its ligands have taken, and it may be bonded to more.", "surface": "AlN(10-10), with one NH₂ on each top Al and one H on each top N, carrying the product of N–H* + AlCl₃ → N–AlCl₂* + HCl. Its Al atom is bonded to one N and two NH₂ of the face's own", "molecules": ["AlCl₃, aluminium trichloride", "HCl, hydrogen chloride"], "series": [{"series": "on several surfaces: first AlCl₃ monomer binds at X–H and loses Cl as HCl; and in this step the grafted group loses Cl as HCl to another X–H", "what_changes": "the surface", "here": "AlN(10-10), with one NH₂ on each top Al and one H on each top N"}, {"series": "on AlN(10-10), with one NH₂ on each top Al and one H on each top N: first AlL₃ binds at N–H and loses L as HL; and in this step the grafted group loses L as HL to another N–H", "what_changes": "the ligand L", "here": "Cl"}, {"series": "on AlN(10-10), with one NH₂ on each top Al and one H on each top N: AlCl₃ monomer loses one Cl after another, the first as it arrives from the gas", "what_changes": "the number of ligands already lost", "here": 1}], "method": {"slab": "The slab was cut from the bulk crystal, with 4 bilayers and the same ending on its back. That and the lowest 2 bilayers are held. The best arrangements from annealing with the learned potential PET-MAD-S were at most 0.01 eV lower in DFT. The cell has r²SCAN+rVV10's own lattice constants. For this record DFT relaxed all but the 72 held atoms of the slab's 146 (Al₄₉N₆₀H₃₅Cl₂), in a periodic cell of 10.56 by 9.95 Å at 118° (0.93 nm²) that is 27.5 Å high.", "dft": "Plane-wave PAW DFT in our DFT code, with a cutoff of 510 eV (around which the plane waves fade out), the Γ point alone, Gaussian smearing of 0.01 eV and a dipole correction. Each gas is one molecule in a box, at the same cutoff. Structures were converged on r²SCAN+rVV10's own forces, to 0.03 eV/Å unless a doubt says otherwise, by our optimiser, in which a learned potential only chooses the next point. Each energy is then a single point with a search for lower electronic states, magnetic ones included. The values in HSE06-D3(BJ), rev-vdW-DF2, RPBE and ωB97M-V are such single points on r²SCAN+rVV10's structures, and not those methods' own minima or saddles. RPBE has no dispersion term, so can put a state that dispersion binds, as it does a large adsorbed molecule, far too high.", "search": "Paths were searched with the potential PET-MAD (PET-MAD-S 1.6, learned from r²SCAN without spin), with D3(BJ) added. From 22 choices of reacting atoms it relaxed 208 poses with the bonds half made, tried to climb from 35 of them to saddles, and drove the bonds from 20 other starts, and found 23 paths, repeats included. The choices were of these sorts: at an NH₂ bonded to two Al, with that group's own hydrogen; at an NH bonded to three Al, with that group's own hydrogen; at an NH bonded to three Al, with the proton brought to an NH₂ bonded to one Al; at an NH₂ bonded to one Al, with that group's own hydrogen; at an NH₂ bonded to one Al, with the proton brought to an NH₂ bonded to one Al; at an NH₂ bonded to two Al, with the proton of a neighbour, an NH₂ bonded to one Al; at an NH₂ bonded to two Al, with the proton of a neighbour, an NH bonded to three Al; at an NH bonded to three Al, with the proton of a neighbour, an NH₂ bonded to one Al. A second learned potential made 155 further searches for saddles. 6 of the lowest paths were then tried in DFT. The record gives one that runs downhill from the gas if there is one, and otherwise the lowest, preferring those without side reactions. Each saddle has a negative curvature in DFT, and was followed down on both sides. A lower path, or another reaction altogether, may exist.", "zero_point_terms": "They are harmonic, from the vibrations of 19 atoms at and around the reacting bonds, with all the others held. Each is for r²SCAN+rVV10's own states, and needn't suit a method whose value is between others. ", "warnings": "The optimiser's points go through the program's interface for dynamics, which can warn of a trajectory's energy whenever the search jumps to an unrelated structure. A real change of electronic state at a given structure shows against its single point, and is then listed as a doubt."}, "known_errors": ["This sort of step missed our check against measurements. Against 4 measured apparent activation energies, of silanes with silica's OH and of water with Al–CH₃, with zero-point terms added, r²SCAN+rVV10 was off by 0.27 eV on average (31% of their mean size), and too low in 2. On the same structures the error was 0.26 eV (30%) in HSE06-D3(BJ), 0.28 eV (33%) in rev-vdW-DF2, 0.48 eV (56%) in RPBE. Of 5 differences over 0.3 eV between those cases, r²SCAN+rVV10 had the right sign in 3, and was off by 0.45 eV (55%) on average. One reference was measured in supercritical CO₂, and one is our slope through two measured rates. No barrier of a metal precursor, or on a nitride, was checked. As a rough test of energies, one molecule's ligand exchanges in r²SCAN+rVV10 released this share of a whole cycle's measured heat, which includes the film's condensation: 72% for Al₂O₃.", "In 97 random steps of this kind, searched with one potential, a second search with twice the tries found a path more than 0.1 eV lower, or one with no barrier, in 16, where barriers averaged 0.9 eV. Three slower ones hadn't ended, and neither search can find a mechanism that wasn't among its routes.", "On our structures, mostly of non-metals, VASP's single points repeated 133 of r²SCAN+rVV10's barriers to 0.008 eV on average (1% of their mean size), and 159 reaction energies to 0.012 eV (1%). A finer k-mesh moved such values by under 0.01 eV on average (under 1%), and by 0.17 eV at most.", "Energies are electronic ones, extrapolated to no smearing, with no zero-point, thermal or entropy terms and no spin–orbit coupling. They hold for this slab and coverage, and the slab's size wasn't varied for this case."], "doubts": ["Some of these results are doubtful; see the notes after them."], "reacting_bonds": {"site_and_mechanism": "at an NH bonded to three Al, with the proton brought to an NH₂ bonded to one Al (as the search began, since a pair that it drew together doesn't meet on the path)", "bonds_to_form": ["Al144–N95"], "bonds_to_break": ["N95–H118", "Al144–Cl146"], "pairs_that_the_search_drew_together": ["H118–Cl146", "H118–N111"]}, "outcome": "Two saddles were found on the path. The path's largest rise is from the surface before the step to the products apart.", "values": [{"quantity": "barrier", "definition": "The energy of saddle 2 less that of the surface before the step. It's the path's largest rise from a minimum to a later saddle.", "eV": {"r²SCAN+rVV10": 1.95, "HSE06-D3(BJ)": 1.96, "rev-vdW-DF2": 1.78, "RPBE": 1.7, "ωB97M-V": 1.96}, "agreement": "The slab's 4 methods with dispersion span 0.18 eV, or 9% of r²SCAN+rVV10's value.", "zero_point_term_to_add_eV": {"r²SCAN+rVV10": -0.03}}, {"quantity": "reverse barrier", "definition": "The energy of saddle 2 less that of the path's end. It's the largest such rise on the way back from the path's end.", "eV": {"r²SCAN+rVV10": 0.37, "HSE06-D3(BJ)": 0.38, "rev-vdW-DF2": 0.36, "RPBE": 0.36, "ωB97M-V": 0.3}, "agreement": "The slab's 4 methods with dispersion span 0.08 eV, or 22% of r²SCAN+rVV10's value.", "zero_point_term_to_add_eV": {"r²SCAN+rVV10": -0.05}}, {"quantity": "largest rise", "definition": "Each method's own largest rise from one state to a later one, between the reactants and the products, among the states that it calculated. In r²SCAN+rVV10 it's from the surface before the step to the products apart.", "eV": {"r²SCAN+rVV10": 3.19, "HSE06-D3(BJ)": 3.25, "rev-vdW-DF2": 2.89, "RPBE": 2.25, "ωB97M-V": 3.19}, "agreement": "The slab's 4 methods with dispersion span 0.36 eV, or 11% of r²SCAN+rVV10's value.", "zero_point_term_to_add_eV": {"r²SCAN+rVV10": -0.21}}, {"quantity": "reaction energy", "definition": "The energy of the products apart less that of the surface before the step. It's negative where the step releases energy. The surface after was relaxed from this path's end, and may not be in its lowest form.", "eV": {"r²SCAN+rVV10": 3.19, "HSE06-D3(BJ)": 3.25, "rev-vdW-DF2": 2.89, "RPBE": 2.25, "ωB97M-V": 3.19}, "agreement": "The slab's 4 methods with dispersion agree on the sign, and span 0.36 eV, or 11% of r²SCAN+rVV10's value. RPBE, without dispersion, has the same sign as r²SCAN+rVV10.", "zero_point_term_to_add_eV": {"r²SCAN+rVV10": -0.21}}, {"quantity": "reaction energy to the lowest product found", "definition": "The same equation's energy, to the lowest product of a separate search over sites and conformers, which a learned potential proposed and DFT relaxed. No path to that product was calculated. This case's series take this value. Its route or site, before it relaxed: at an NH₂ bonded to one Al, with that group's own hydrogen. In it N111 is bonded to H113, Al90 and Al144; Al144 is bonded to N106, N111, N93 and Cl145.", "eV": {"r²SCAN+rVV10": 2.69, "HSE06-D3(BJ)": 2.72, "rev-vdW-DF2": 2.42, "RPBE": 1.83, "ωB97M-V": 2.67}, "agreement": "The slab's 4 methods with dispersion agree on the sign, and span 0.30 eV, or 11% of r²SCAN+rVV10's value. RPBE, without dispersion, has the same sign as r²SCAN+rVV10."}, {"quantity": "reaction energy before anything leaves", "definition": "The energy of the path's end less that of the surface before the step. At the path's end the acid is a salt, with its proton on N111, 5.0 Å from the halide.", "eV": {"r²SCAN+rVV10": 1.59, "HSE06-D3(BJ)": 1.58, "rev-vdW-DF2": 1.42, "RPBE": 1.35, "ωB97M-V": 1.66}, "agreement": "The slab's 4 methods with dispersion agree on the sign, and span 0.24 eV, or 15% of r²SCAN+rVV10's value. RPBE, without dispersion, has the same sign as r²SCAN+rVV10.", "zero_point_term_to_add_eV": {"r²SCAN+rVV10": 0.02}}, {"quantity": "desorption energy of what leaves", "definition": "The energy of the products apart less that of the path's end. It includes the surface's relaxation afterwards, and no barrier to it was searched for. At the path's end the acid is a salt, with its proton on N111, 5.0 Å from the halide.", "eV": {"HSE06-D3(BJ)": 1.67, "rev-vdW-DF2": 1.47, "RPBE": 0.9, "ωB97M-V": 1.53}, "zero_point_term_to_add_eV": {"r²SCAN+rVV10": -0.23}}], "rate_constants": {"about": "log₁₀ of rates in s⁻¹ over one saddle at one site, by harmonic transition-state theory. Each takes its method's energies, and r²SCAN+rVV10's quantum vibrations of the atoms that the zero-point terms cover, with those under 50 cm⁻¹ raised to that. The spread is that of the methods with dispersion. It isn't the whole error, since tunnelling, other paths, anharmonic motion and the other atoms' entropy are left out. None is given where a barrier is too low for the theory, or from a molecule that the method binds by under 3kT. They haven't been checked against measurements, and aren't rates of growth or etching.", "tables": [{"of": "From the surface before the step over saddle 2. The products lie above this saddle, so the whole step can be far slower. ", "rates": [{"celsius": 100, "log10_per_second": {"r²SCAN+rVV10": -12.9, "HSE06-D3(BJ)": -13.1, "rev-vdW-DF2": -10.5, "RPBE": -9.6, "ωB97M-V": -13.0}, "spread_in_decades": 2.6}, {"celsius": 200, "log10_per_second": {"r²SCAN+rVV10": -7.3, "HSE06-D3(BJ)": -7.5, "rev-vdW-DF2": -5.5, "RPBE": -4.7, "ωB97M-V": -7.4}, "spread_in_decades": 2.0}, {"celsius": 300, "log10_per_second": {"r²SCAN+rVV10": -3.7, "HSE06-D3(BJ)": -3.8, "rev-vdW-DF2": -2.2, "RPBE": -1.5, "ωB97M-V": -3.8}, "spread_in_decades": 1.6}, {"celsius": 400, "log10_per_second": {"r²SCAN+rVV10": -1.2, "HSE06-D3(BJ)": -1.3, "rev-vdW-DF2": 0.1, "RPBE": 0.7, "ωB97M-V": -1.2}, "spread_in_decades": 1.4}]}, {"of": "Backwards from the path's end over saddle 2. The molecule can desorb instead, so this doesn't rank gases by how readily they react.", "rates": [{"celsius": 100, "log10_per_second": {"r²SCAN+rVV10": 8.5, "HSE06-D3(BJ)": 8.3, "rev-vdW-DF2": 8.6, "RPBE": 8.7, "ωB97M-V": 9.4}, "spread_in_decades": 1.1}, {"celsius": 200, "log10_per_second": {"r²SCAN+rVV10": 9.5, "HSE06-D3(BJ)": 9.4, "rev-vdW-DF2": 9.6, "RPBE": 9.6, "ωB97M-V": 10.2}, "spread_in_decades": 0.8}, {"celsius": 300, "log10_per_second": {"r²SCAN+rVV10": 10.2, "HSE06-D3(BJ)": 10.0, "rev-vdW-DF2": 10.2, "RPBE": 10.3, "ωB97M-V": 10.7}, "spread_in_decades": 0.7}, {"celsius": 400, "log10_per_second": {"r²SCAN+rVV10": 10.6, "HSE06-D3(BJ)": 10.5, "rev-vdW-DF2": 10.7, "RPBE": 10.7, "ωB97M-V": 11.1}, "spread_in_decades": 0.6}]}]}, "notes": ["Where two minima follow each other on the path, the saddle between them wasn't located. They can differ in conformation or in bonding.", "The first search's path had its top at +1.95 eV from the surface before the step in r²SCAN+rVV10, and a saddle at which none of the step's bonds was clearly changing. So the search was repeated from another seed. That gave a path whose saddles and end reach +1.98 eV, and whose last energy, with any further reactions, is +2.86 eV. It was less sound or not clearly better, so this record gives the first. The first's last energy is +3.19 eV."], "states": {"about": "All of these are r²SCAN+rVV10's, unless a key names another method. An atom's number is its place in the cell, and a bonded neighbour is any atom within about 1.3 times the sum of the covalent radii, which at a saddle can be a mere contact. Energies count from the surface before the step, with any arriving gas far away. An imaginary wavenumber is from DFT's curvature along a direction that the optimiser's model gave, so its size is a lower limit. Stiff vibrations are the harmonic ones above 1300 cm⁻¹, of the atoms around the reacting bonds alone. A slab's gap and edges are those of the whole thin slab at its k-points, surface states and underside included, so they aren't the material's own. Where a molecule has no bound empty level, its LUMO is a state of its box. The dipole is the whole cell's, and is positive where its positive end is on top.", "in_order": [{"state": "the surface before the step", "is": "a minimum", "energy_eV": 0.0, "lengths_Å": {"Al144–N95": 3.67, "N95–H118": 1.03, "Al144–Cl146": 2.21, "H118–Cl146": 2.59, "H118–N111": 2.75}, "bonded_neighbours_Å": {"N95": "H118 1.03, Al73 1.88, Al78 1.89, Al89 1.91", "N111": "H112 1.01, H113 1.01, Al90 1.81", "H118": "N95 1.03", "Al144": "N93 1.93, N106 2.04, N103 2.14, Cl145 2.21, Cl146 2.21", "Cl146": "Al144 2.21"}, "bader_charges_e": {"N95": -2.08, "N111": -1.57, "H118": 0.38, "Al144": 2.5, "Cl146": -0.83}, "gap_eV": {"r²SCAN+rVV10": 4.02, "HSE06-D3(BJ)": 4.78}, "band_edges_from_the_vacuum_eV": {"r²SCAN+rVV10": {"highest_filled": -6.17, "lowest_empty": -2.15}, "HSE06-D3(BJ)": {"highest_filled": -6.84, "lowest_empty": -2.06}}, "dipole_e_Å": -0.55}, {"state": "the path's start", "is": "a minimum", "energy_eV": 0.0, "lengths_Å": {"Al144–N95": 3.67, "N95–H118": 1.03, "Al144–Cl146": 2.21, "H118–Cl146": 2.59, "H118–N111": 2.75}}, {"state": "saddle 1", "is": "a saddle", "energy_eV": 0.75, "lengths_Å": {"Al144–N95": 3.69, "N95–H118": 1.36, "Al144–Cl146": 2.2, "H118–Cl146": 3.04, "H118–N111": 1.31}, "angles_deg": {"H118–N95–Al144": 68, "Cl146–Al144–N95": 75}, "imaginary_wavenumber_per_cm": 1200, "bonded_neighbours_Å": {"N95": "H118 1.36, Al73 1.84, Al78 1.85, Al89 1.86", "N111": "H112 1.01, H113 1.03, H118 1.31, Al90 1.86", "H118": "N111 1.31, N95 1.36", "Al144": "N93 1.94, N106 2.08, N103 2.10, Cl146 2.20, Cl145 2.23", "Cl146": "Al144 2.20"}, "bader_charges_e": {"N95": -2.31, "N111": -1.52, "H118": 0.48, "Al144": 2.5, "Cl146": -0.83}, "gap_eV": {"r²SCAN+rVV10": 4.12, "HSE06-D3(BJ)": 4.9}, "dipole_e_Å": -0.48}, {"state": "intermediate 1", "is": "a minimum", "energy_eV": 0.45, "lengths_Å": {"Al144–N95": 3.63, "N95–H118": 2.78, "Al144–Cl146": 2.22, "H118–Cl146": 2.23, "H118–N111": 1.03}}, {"state": "intermediate 2", "is": "a minimum", "energy_eV": 0.66, "lengths_Å": {"Al144–N95": 3.64, "N95–H118": 2.91, "Al144–Cl146": 2.21, "H118–Cl146": 5.09, "H118–N111": 1.01}, "other_bonds_since_the_reactants": "N97–H113 formed, and N103–Al144 and N111–H113 parted"}, {"state": "saddle 2", "is": "a saddle", "energy_eV": 1.95, "lengths_Å": {"Al144–N95": 2.19, "N95–H118": 2.74, "Al144–Cl146": 3.55, "H118–Cl146": 5.37, "H118–N111": 1.01}, "angles_deg": {"H118–N95–Al144": 60, "Cl146–Al144–N95": 155}, "imaginary_wavenumber_per_cm": 112, "bonded_neighbours_Å": {"N95": "Al78 1.86, Al73 1.91, Al89 1.92, Al144 2.19", "N111": "H118 1.01, H112 1.01, Al90 1.83", "H118": "N111 1.01", "Al144": "N106 1.94, N93 1.94, N95 2.19, Cl145 2.13", "Cl146": "none"}, "bader_charges_e": {"N95": -2.46, "N111": -1.55, "H118": 0.37, "Al144": 2.48, "Cl146": -0.77}, "gap_eV": {"r²SCAN+rVV10": 3.9, "HSE06-D3(BJ)": 4.66}, "dipole_e_Å": -0.62, "other_bonds_since_the_reactants": "N97–H113 formed, and N103–Al144 and N111–H113 parted"}, {"state": "the path's end", "is": "a minimum", "energy_eV": 1.59, "lengths_Å": {"Al144–N95": 2.17, "N95–H118": 2.72, "Al144–Cl146": 4.05, "H118–Cl146": 4.95, "H118–N111": 1.01}, "bonded_neighbours_Å": {"N95": "Al78 1.86, Al73 1.88, Al89 1.90, Al144 2.17", "N111": "H118 1.01, H112 1.02, Al90 1.90, Al144 2.03", "H118": "N111 1.01", "Al144": "N106 1.96, N111 2.03, N93 2.15, N95 2.17, Cl145 2.14", "Cl146": "none"}, "bader_charges_e": {"N95": -2.47, "N111": -1.58, "H118": 0.36, "Al144": 2.5, "Cl146": -0.77}, "gap_eV": {"r²SCAN+rVV10": 3.82, "HSE06-D3(BJ)": 4.6}, "dipole_e_Å": -0.65, "other_bonds_since_the_reactants": "N97–H113 and N111–Al144 formed, and N103–Al144 and N111–H113 parted"}, {"state": "the surface after the step", "is": "a minimum", "lengths_Å": {"Al144–N95": 1.95}, "bonded_neighbours_Å": {"N95": "Al78 1.90, Al73 1.91, Al89 1.92, Al144 1.95", "N111": "H112 1.02, Al144 1.82, Al90 1.85", "Al144": "N111 1.82, N95 1.95, N106 2.06, Cl145 2.16"}, "bader_charges_e": {"N95": -2.49, "N111": -1.92, "Al144": 2.49}, "gap_eV": {"r²SCAN+rVV10": 3.8, "HSE06-D3(BJ)": 4.5}, "band_edges_from_the_vacuum_eV": {"r²SCAN+rVV10": {"highest_filled": -5.34, "lowest_empty": -1.53}, "HSE06-D3(BJ)": {"highest_filled": -5.92, "lowest_empty": -1.42}}, "dipole_e_Å": -0.03, "other_bonds_since_the_reactants": "N97–H113 and N111–Al144 formed, and N93–Al144, N103–Al144 and N111–H113 parted"}, {"state": "the leaving gas", "is": "a molecule of HCl", "lengths_Å": {"H118–Cl146": 1.28}, "stiff_vibrations_per_cm": [2973], "bonded_neighbours_Å": {"H118": "Cl146 1.28", "Cl146": "H118 1.28"}, "bader_charges_e": {"H118": 0.29, "Cl146": -0.29}, "homo_lumo_gap_eV": {"r²SCAN+rVV10": 7.77, "HSE06-D3(BJ)": 8.29}}]}, "structures": {"about": "Positions in Å of the reacting groups and the atoms that hold them, with the vacuum along +z. The slab is periodic in its plane, so two bonded atoms may be printed a cell apart. The minima and saddles are r²SCAN+rVV10's.", "the path's start": "Al73 8.19 4.41 16.57; Al78 5.45 2.93 16.60; Al89 8.05 1.43 17.54; Al90 5.66 5.86 17.54; N93 4.38 1.69 17.48; N95 7.13 3.11 17.43; N103 5.30 -0.04 19.32; N106 3.34 3.64 19.27; N111 5.68 5.61 19.33; H112 5.96 4.81 19.88; H113 5.69 6.42 19.94; H118 6.99 3.37 18.42; Al144 4.30 1.84 19.40; Cl145 2.73 0.93 20.67; Cl146 0.06 -6.13 20.67", "saddle 1": "Al73 8.16 4.37 16.55; Al78 5.48 2.93 16.61; Al89 8.00 1.52 17.58; Al90 5.70 5.83 17.47; N93 4.37 1.70 17.49; N95 7.11 3.15 17.45; N103 5.28 -0.01 19.33; N106 3.30 3.66 19.27; N111 6.28 5.05 19.06; H112 5.76 4.69 19.84; H113 7.07 5.60 19.43; H118 6.76 4.01 18.44; Al144 4.29 1.84 19.42; Cl145 2.64 0.97 20.66; Cl146 -0.14 -6.19 20.92", "saddle 2": "Al73 8.10 4.33 16.68; Al78 5.49 2.93 16.43; Al89 7.98 1.49 17.59; Al90 5.70 5.83 17.52; N93 4.49 1.73 17.48; N95 6.94 3.11 17.57; N103 5.58 -0.60 19.24; N106 3.60 3.79 19.21; N111 6.02 5.49 19.29; H112 5.55 5.99 20.04; H113 8.05 6.26 19.68; H118 6.59 4.77 19.71; Al144 5.24 2.80 18.91; Cl145 6.08 2.46 20.84; Cl146 2.74 0.90 20.57", "the path's end": "Al73 8.12 4.33 16.65; Al78 5.49 2.90 16.44; Al89 7.98 1.49 17.58; Al90 5.67 5.82 17.47; N93 4.49 1.78 17.51; N95 6.98 3.11 17.53; N103 5.50 -0.61 19.26; N106 3.50 3.74 19.22; N111 5.89 5.07 19.19; H112 5.41 5.52 19.97; H113 8.57 6.08 19.79; H118 6.85 4.99 19.49; Al144 5.35 3.13 18.95; Cl145 6.00 2.34 20.84; Cl146 2.47 0.80 20.61"}, "notes_on_the_results": {"doubts": ["By intermediate 2, N111–H113 parted too. The equation doesn't show that, and the energies include it.", "At saddle 2 none of the step's own bonds is clearly forming or breaking: each is either well beyond a bond's length or little changed by the unstable mode, in which N111 moves most. So it's either a very loose saddle or that of another motion on the way, such as a group's turning. Values that rest on it are this path's, and a better path may lie lower.", "The step draws N106 and N95, which are to hold Al144, from 4.2 to 3.5 Å apart. Its energies include any strain of that, and may be far lower at a closer pair.", "This path's product lies 0.5 eV above the lowest that was found in r²SCAN+rVV10, so the rise to it is this path's alone, and the step's may be far lower."]}, "run_times": ["search for the lowest product with the learned potential PET-MAD and D3(BJ), 2 runs (146 to 148 atoms): 479 to 744 s each on 16 vCPUs (AMD EPYC, Intel Xeon).", "first guesses at the step's saddles with the learned potential PET-MAD and D3(BJ), 3 runs (146 to 148 atoms): 601 to 811 s each on 16 vCPUs (AMD EPYC).", "relaxations with a learned potential, and not DFT, 2 runs (144 to 146 atoms): 21 to 38 s each on one shared H100.", "checks of the proposed structures with the learned potential PET-MAD and D3(BJ), 4 runs (146 to 148 atoms): 25 to 124 s each on 8 vCPUs (AMD EPYC, Intel Xeon).", "r²SCAN+rVV10 relaxation in our DFT code, with the learned potential PET-MAD choosing the steps, 15 runs (144 to 146 atoms): 28 to 204 s each on 16 vCPUs (AMD EPYC).", "r²SCAN+rVV10 single point in our DFT code, with a search for lower electronic states, 25 runs (144 to 146 atoms): 31 to 165 s each on 16 vCPUs (AMD EPYC, Intel Xeon).", "r²SCAN+rVV10 relaxation of a molecule in our DFT code, with the learned potential PET-MAD choosing the steps, 3 runs (2 to 4 atoms): 19 to 26 s each on 8 vCPUs (AMD EPYC, Intel Xeon).", "r²SCAN+rVV10 single point of a molecule in our DFT code, with a search for lower electronic states, 3 runs (2 to 4 atoms): 19 to 23 s each on 8 vCPUs (AMD EPYC, Intel Xeon).", "search for the step's paths with the learned potential PET-MAD and D3(BJ), 2 runs (146 atoms): 7,122 to 9,896 s each on 16 vCPUs (AMD EPYC).", "searches for saddles and their ends with a learned potential, and not DFT, 6 runs (146 atoms): 25 to 273 s each on one shared H100.", "turning groups about their bonds, with no energies, 2 runs: 3 to 4 s each on 4 vCPUs (AMD EPYC, Intel Xeon).", "r²SCAN+rVV10 search for saddles and their ends in our DFT code, with the learned potential PET-MAD choosing the steps, 2 runs (146 atoms): 911 to 1,395 s each on 16 vCPUs (AMD EPYC).", "rev-vdW-DF2 single point in our DFT code, with a search for lower electronic states, 3 runs (144 to 146 atoms): 33 to 48 s each on 16 vCPUs (AMD EPYC).", "RPBE single point in our DFT code, with a search for lower electronic states, 3 runs (144 to 146 atoms): 26 to 38 s each on 16 vCPUs (AMD EPYC).", "HSE06-D3(BJ) single point in our DFT code, with a search for lower electronic states, 3 runs (144 to 146 atoms): 15 to 16 s each on one H200.", "ωB97M-V single point in our DFT code, with a search for lower electronic states, 3 runs (144 to 146 atoms): 21 to 28 s each on one H200.", "rev-vdW-DF2 single point of a molecule in our DFT code, with a search for lower electronic states, 2 runs (2 atoms): 12 to 15 s each on 8 vCPUs (AMD EPYC, Intel Xeon).", "RPBE single point of a molecule in our DFT code, with a search for lower electronic states, 2 runs (2 atoms): 7 to 10 s each on 8 vCPUs (AMD EPYC).", "HSE06-D3(BJ) single point of a molecule in our DFT code, with a search for lower electronic states, 2 runs (2 atoms): 13 to 15 s each on 8 vCPUs (AMD EPYC, Intel Xeon).", "ωB97M-V single point of a molecule in our DFT code, with a search for lower electronic states, 2 runs (2 atoms): 33 to 42 s each on 8 vCPUs (AMD EPYC, Intel Xeon).", "rev-vdW-DF2 single points on 4 structures in our DFT code, with a search for lower electronic states (146 atoms): 142 s on 16 vCPUs (AMD EPYC).", "RPBE single points on 4 structures in our DFT code, with a search for lower electronic states (146 atoms): 89 s on 16 vCPUs (AMD EPYC).", "HSE06-D3(BJ) single points on 4 structures in our DFT code, with a search for lower electronic states (146 atoms): 43 s on one H200.", "ωB97M-V single points on 4 structures in our DFT code, with a search for lower electronic states (146 atoms): 83 s on one H200.", "r²SCAN+rVV10 force constants by finite differences in our DFT code, 9 runs (144 to 146 atoms): 454 to 678 s each on 16 vCPUs (AMD EPYC).", "r²SCAN+rVV10 force constants by finite differences in our DFT code, 2 runs (2 atoms): 29 to 40 s each on 8 vCPUs (AMD EPYC, Intel Xeon).", "rev-vdW-DF2 single points on 3 structures in our DFT code, with a search for lower electronic states (146 atoms): 73 s on 16 vCPUs (AMD EPYC).", "RPBE single points on 3 structures in our DFT code, with a search for lower electronic states (146 atoms): 66 s on 16 vCPUs (AMD EPYC).", "HSE06-D3(BJ) single points on 3 structures in our DFT code, with a search for lower electronic states (146 atoms): 40 s on one H200.", "ωB97M-V single points on 3 structures in our DFT code, with a search for lower electronic states (146 atoms): 71 s on one H200."]}